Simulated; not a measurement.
{"subject": "A step of wet etching: the Si–N bond of Si(OH)F₂–NHSiH₃, attacked in water by F⁻, with 3 further water molecules", "context": "The cluster is a free molecule that stands for one site of silicon nitride, with no lattice to hold it. The etchant is met in ammonium fluoride and buffered HF. Clusters and etchants are crossed systematically, so this needn't be a workable etch, and one step's rate isn't a film's etch rate.", "cluster_smiles": "O[Si:1](F)(F)[NH:2][SiH3]", "etchant_smiles": "[F-:3]", "numbered_atoms": "1 is the centre, 2 leaves it, and 3 or an atom like it attacks. Protons on N, O, S and halogens are free to move, so the names are of the starting forms.", "total_charge": -1, "method": {"search": "A learned potential (OrbMol-v2), with a correction for the solvent that we fitted to DFT, searched at random for the complexes, intermediates and saddles, with protons passing directly or by way of the other molecules. It kept only paths on which the named etchant breaks the named bond, though a water may bind the centre too, and which leave the cluster's other bonds whole. So an attack by another of the molecules, on another bond or on a capping group may be faster. Most of that search ran on a quicker network that we taught to copy the potential, which then refined the lowest. All structures are closed shells, so no path by way of radicals, or of the solid's own electrons and holes, was searched.", "structures_and_vibrations": "B3LYP-D4 in PySCF, in a C-PCM continuum of water with SMD's radii (but at least 2 Å for metals), then converged the lowest candidates, followed each saddle downhill to both its ends by relaxations in short steps, and gave the vibrations, by differences of its forces. Its basis is def2-SVP on H to F, and def2-TZVP on heavier atoms without the main groups' f functions, with diffuse functions on N, chalcogens and halogens. Every structure, vibration and energy here is from DFT or beyond. ", "energies": "Final energies are single points by PySCF, in the def2-TZVPD basis with density fitting, in SMD's continuum of water at 25 °C, with SMD18's radii for Br and I and at least 2 Å for each metal. Elements past Kr have def2's scalar-relativistic core potentials, and there is no other relativity, no spin–orbit coupling and no counterpoise correction. The second continuum is C-PCM, with 1.2 times the van der Waals radii (1.32 Å for H, and at least 2.4 Å for metals) and no surface tensions. The values in a vacuum are on the same structures. There most ions with two or more negative charges don't bind their last electrons, which only the basis holds in. CCSD(T) is a composite estimate of its basis limit in a vacuum, with ωB97M-V's solvation energy added: Hartree–Fock in quadruple zeta, MP2's correlation extrapolated from triple and quadruple zeta (both by PySCF), and Psi4's DLPNO-CCSD(T) less its local MP2 in triple zeta, with its normal cut-offs, but for a tight one on pairs and looser ones on triples. The bases are jun-cc-pV(n+d)Z for H, B to F and Al to Cl, cc-pwCVnZ for the d block, and aug-cc-pwCVnZ less its highest diffuse shell for the heavier p block, with core potentials from Cu on. The d block's outer cores and the heavier p block's d shells are correlated, and other cores are frozen. On 14 small reactions of ours, the local approximation was 0.014 eV (0.6% of their mean size) from canonical CCSD(T) on average, and at most 0.04 eV (3%), and bound every complex a little too weakly.", "charges_and_bond_orders": "Charges, Wiberg's bond orders (both in intrinsic atomic orbitals) and frontier levels are ωB97M-V's in SMD. Atoms are numbered by their lines in that point's own structure, and angles are in degrees.", "free_energies": "A free energy adds to each method's energy the zero-point and thermal terms of a rigid rotor and harmonic oscillator, with Grimme's free-rotor entropy for soft modes, at 1 mol/L. Each state is the lowest arrangement that was found for it, with no symmetry number or entropy of conformers, so values are for one bond. Changes of conformer and of hydrogen bonds, the moves of protons away from an intermediate's centre or within the reactants' and products' complexes, and a metal's uptake of water are all taken to be fast.", "barriers_and_rates": "The barrier is the largest rise in free energy along the path, from the separate reactants, their complex, or any intermediate that is reached before that rise's top. B3LYP-D4, with estimated thermal terms, judges which minima off the path are so reached. But where such a minimum seemed deep enough to raise the barrier, and its way in lay within about 30 kJ/mol of that top, ωB97M-V at 25 °C settles it for all methods. Every method's barrier is along the path that is lowest by ωB97M-V, which needn't be its own lowest. Rates are Eyring's, with no tunnelling or recrossing. The continuum is that of pure water at 25 °C at every temperature, which is a rough stand-in for a hot or concentrated bath, and its own entropy is counted in the energy. Bringing molecules together costs a gas's entropy here, so a barrier from the separate reactants probably grows too fast with temperature, by roughly 15 kJ/mol in 100 K, and these rates give no reliable activation energy."}, "known_errors": "These calculations missed their check against measurements, in every method. On 31 measured rates of molecules in water, ωB97M-V's barriers are 13 kJ/mol (17%) off on average, which is over a hundredfold in rate. It orders 49 of 53 clearly different pairs of molecules' rates rightly, but its differences are about as far off as the measured ones are large. Against 19 etch rates of Si, Ge and their compounds, each taken as one site's barrier, it's 27 kJ/mol (30%) off, and orders only 16 of 21 clear pairs rightly, so it doesn't predict selectivities. Its 22 activation energies are 30 kJ/mol (51%) too low on average. No molecule tested an oxidation, fluoride's attack on Si, or any bond of Si or Ge but Si–O, and nothing tested HfO₂, ZrO₂, a low-k film or any III–V compound but AlN. For Si–N bonds, ωB97M-V's barriers are 38 kJ/mol (40%) too low on average against six etch rates of silicon nitride, and they wrongly make it faster than silica in dilute HF. In our own tests, three new searches in place of the one, with an earlier and less thorough way of following them up, moved 102 barriers by 4 kJ/mol (6%) on average, 13 of them by over 10, and by at most 26. Converging and vibrating the structures again in a triple-zeta basis on every atom moved 21 smaller cases' barriers by 1.2 kJ/mol (1.4%) on average, and by at most 4. The forces leave out the grid's response. Adding it, on a finer grid, moved 34 structures' free energies by 0.3 kJ/mol on average (0.4% of a typical barrier), and by at most 3.", "separate_reactants": {"about": "The zero of every level is the cluster alone at 1 mol/L, and the etchant together with its waters at 1 mol/L, each in the continuum.", "cluster": {"centre": "Si2", "centre's_charge": 2.03, "centre's_neighbours": [{"atoms": "Si2–N5", "group": "NH(Si), which leaves", "length_ang": 1.676, "bond_order": 0.83, "charge": -1.22, "hydrogen_bonds_accepted": 0}, {"atoms": "Si2–O1", "group": "OH", "length_ang": 1.615, "bond_order": 0.79, "charge": -0.91, "hydrogen_bonds_accepted": 0, "angle_from_the_leaving_atom": 109}, {"atoms": "Si2–F3", "group": "F", "length_ang": 1.608, "bond_order": 0.63, "charge": -0.58, "hydrogen_bonds_accepted": 0, "angle_from_the_leaving_atom": 114}, {"atoms": "Si2–F4", "group": "F", "length_ang": 1.605, "bond_order": 0.64, "charge": -0.58, "hydrogen_bonds_accepted": 0, "angle_from_the_leaving_atom": 110}], "highest_filled_eV": -10.361, "lowest_empty_eV": 0.695, "imaginary_modes_counted_as_real_per_cm": ["20i"]}, "etchant_with_its_waters": {"molecules": "F⁻ + 3 H₂O", "highest_filled_eV": -11.043, "imaginary_modes_counted_as_real_per_cm": ["44i"]}}, "mechanism": "associative: the centre takes a new group, and the bond breaks afterwards", "lowest_path_found": [{"point": "the reactants' complex", "molecules": "Si₂H₅NOF₂ + F⁻ + 3 H₂O", "free_energy_at_25_C_kJ_per_mol": {"ωB97M-V": 13.9, "PBE0-D3(BJ)": 8.7, "r²SCAN-D4": 4.9, "LC-ωPBE-D3(BJ)": 17.1, "CCSD(T)": 18.1, "ωB97M-V in C-PCM": 9.8}, "energy_without_thermal_terms_by_ωB97M-V_kJ_per_mol": -57.7, "centre": "Si2", "centre's_charge": 2.0, "centre's_neighbours": [{"atoms": "Si2–N5", "group": "NH(Si), which leaves", "length_ang": 1.683, "bond_order": 0.82, "charge": -1.23, "hydrogen_bonds_accepted": 0}, {"atoms": "Si2–O1", "group": "OH", "length_ang": 1.598, "bond_order": 0.86, "charge": -0.96, "hydrogen_bonds_accepted": 0, "angle_from_the_leaving_atom": 115}, {"atoms": "Si2–F3", "group": "F", "length_ang": 1.615, "bond_order": 0.61, "charge": -0.59, "hydrogen_bonds_accepted": 0, "angle_from_the_leaving_atom": 109}, {"atoms": "Si2–F4", "group": "F", "length_ang": 1.614, "bond_order": 0.62, "charge": -0.59, "hydrogen_bonds_accepted": 0, "angle_from_the_leaving_atom": 113}], "imaginary_modes_counted_as_real_per_cm": ["12i"]}, {"point": "saddle 1", "what": "Between the two ends of its descents, Si2–O9 forms, H19 moves from O10 to F7 and H21 moves from O9 to O10.", "unstable_mode_per_cm": "446i", "that_mode_mostly_changes": ["O9–H21", "O10–H21"], "free_energy_at_25_C_kJ_per_mol": {"ωB97M-V": 43.0, "PBE0-D3(BJ)": 38.8, "r²SCAN-D4": 28.4, "LC-ωPBE-D3(BJ)": 42.3, "CCSD(T)": 55.0, "ωB97M-V in C-PCM": 42.3}, "energy_without_thermal_terms_by_ωB97M-V_kJ_per_mol": -33.9, "centre": "Si2", "centre's_charge": 1.92, "centre's_neighbours": [{"atoms": "Si2–N5", "group": "NH(Si), which leaves", "length_ang": 1.739, "bond_order": 0.73, "charge": -1.19, "hydrogen_bonds_accepted": 1}, {"atoms": "Si2–O1", "group": "OH", "length_ang": 1.659, "bond_order": 0.73, "charge": -0.94, "hydrogen_bonds_accepted": 0, "angle_from_the_leaving_atom": 121}, {"atoms": "Si2–F3", "group": "F", "length_ang": 1.706, "bond_order": 0.5, "charge": -0.66, "hydrogen_bonds_accepted": 0, "angle_from_the_leaving_atom": 92}, {"atoms": "Si2–F4", "group": "F", "length_ang": 1.656, "bond_order": 0.57, "charge": -0.61, "hydrogen_bonds_accepted": 0, "angle_from_the_leaving_atom": 123}, {"atoms": "Si2–O9", "group": "OH", "length_ang": 1.845, "bond_order": 0.45, "charge": -0.81, "hydrogen_bonds_accepted": 1, "angle_from_the_leaving_atom": 88}], "other_changing_bonds": [{"atoms": "F7–H19", "length_ang": 1.322, "bond_order": 0.27}, {"atoms": "O9–H21", "length_ang": 1.273, "bond_order": 0.36}, {"atoms": "O10–H19", "length_ang": 1.076, "bond_order": 0.57}, {"atoms": "O10–H21", "length_ang": 1.148, "bond_order": 0.48}]}, {"point": "intermediate 1", "what": "an adduct", "molecules": "Si₂H₆NO₂F₂⁻ + HF + 2 H₂O", "free_energy_at_25_C_kJ_per_mol": {"ωB97M-V": 18.8, "PBE0-D3(BJ)": 18.2, "r²SCAN-D4": 13.1, "LC-ωPBE-D3(BJ)": 20.8, "CCSD(T)": 24.0, "ωB97M-V in C-PCM": 10.2}, "energy_without_thermal_terms_by_ωB97M-V_kJ_per_mol": -62.7, "centre": "Si2", "centre's_charge": 1.91, "centre's_neighbours": [{"atoms": "Si2–N5", "group": "NH(Si), which leaves", "length_ang": 1.754, "bond_order": 0.7, "charge": -1.18, "hydrogen_bonds_accepted": 1}, {"atoms": "Si2–O1", "group": "OH", "length_ang": 1.693, "bond_order": 0.66, "charge": -0.88, "hydrogen_bonds_accepted": 1, "angle_from_the_leaving_atom": 121}, {"atoms": "Si2–F3", "group": "F", "length_ang": 1.72, "bond_order": 0.48, "charge": -0.67, "hydrogen_bonds_accepted": 0, "angle_from_the_leaving_atom": 91}, {"atoms": "Si2–F4", "group": "F", "length_ang": 1.732, "bond_order": 0.46, "charge": -0.65, "hydrogen_bonds_accepted": 0, "angle_from_the_leaving_atom": 89}, {"atoms": "Si2–O9", "group": "OH", "length_ang": 1.679, "bond_order": 0.7, "charge": -0.92, "hydrogen_bonds_accepted": 0, "angle_from_the_leaving_atom": 122}]}, {"point": "saddle 2", "what": "Between the two ends of its descents, H16 moves from O8 to N5 and H21 moves from F7 to O8.", "unstable_mode_per_cm": "1011i", "that_mode_mostly_changes": ["N5–H16", "O8–H16"], "free_energy_at_25_C_kJ_per_mol": {"ωB97M-V": 38.6, "PBE0-D3(BJ)": 32.0, "r²SCAN-D4": 21.0, "LC-ωPBE-D3(BJ)": 35.5, "CCSD(T)": 50.8, "ωB97M-V in C-PCM": 36.1}, "energy_without_thermal_terms_by_ωB97M-V_kJ_per_mol": -34.1, "centre": "Si2", "centre's_charge": 1.92, "centre's_neighbours": [{"atoms": "Si2–N5", "group": "NH(Si), which leaves", "length_ang": 1.811, "bond_order": 0.59, "charge": -1.09, "hydrogen_bonds_accepted": 1}, {"atoms": "Si2–O1", "group": "OH", "length_ang": 1.675, "bond_order": 0.71, "charge": -0.92, "hydrogen_bonds_accepted": 0, "angle_from_the_leaving_atom": 119}, {"atoms": "Si2–F3", "group": "F", "length_ang": 1.713, "bond_order": 0.49, "charge": -0.66, "hydrogen_bonds_accepted": 0, "angle_from_the_leaving_atom": 89}, {"atoms": "Si2–F4", "group": "F", "length_ang": 1.736, "bond_order": 0.46, "charge": -0.65, "hydrogen_bonds_accepted": 0, "angle_from_the_leaving_atom": 88}, {"atoms": "Si2–O9", "group": "OH", "length_ang": 1.659, "bond_order": 0.74, "charge": -0.94, "hydrogen_bonds_accepted": 0, "angle_from_the_leaving_atom": 118}], "other_changing_bonds": [{"atoms": "N5–H16", "length_ang": 1.327, "bond_order": 0.39}, {"atoms": "F7–H21", "length_ang": 1.283, "bond_order": 0.29}, {"atoms": "O8–H16", "length_ang": 1.195, "bond_order": 0.44}, {"atoms": "O8–H21", "length_ang": 1.097, "bond_order": 0.55}]}, {"point": "intermediate 2", "what": "an adduct", "molecules": "Si₂H₇NO₂F₂ + F⁻ + 2 H₂O", "free_energy_at_25_C_kJ_per_mol": {"ωB97M-V": 3.4, "PBE0-D3(BJ)": 5.2, "r²SCAN-D4": -3.6, "LC-ωPBE-D3(BJ)": 5.7, "CCSD(T)": 10.2, "ωB97M-V in C-PCM": -0.5}, "energy_without_thermal_terms_by_ωB97M-V_kJ_per_mol": -80.8, "centre": "Si2", "centre's_charge": 1.94, "centre's_neighbours": [{"atoms": "Si2–N5", "group": "NH₂(Si), which leaves", "length_ang": 1.977, "bond_order": 0.42, "charge": -0.96, "hydrogen_bonds_accepted": 0}, {"atoms": "Si2–O1", "group": "OH", "length_ang": 1.639, "bond_order": 0.77, "charge": -0.95, "hydrogen_bonds_accepted": 0, "angle_from_the_leaving_atom": 93}, {"atoms": "Si2–F3", "group": "F", "length_ang": 1.647, "bond_order": 0.57, "charge": -0.61, "hydrogen_bonds_accepted": 0, "angle_from_the_leaving_atom": 86}, {"atoms": "Si2–F4", "group": "F", "length_ang": 1.694, "bond_order": 0.52, "charge": -0.64, "hydrogen_bonds_accepted": 0, "angle_from_the_leaving_atom": 174}, {"atoms": "Si2–O9", "group": "OH", "length_ang": 1.669, "bond_order": 0.7, "charge": -0.92, "hydrogen_bonds_accepted": 0, "angle_from_the_leaving_atom": 85}]}, {"point": "saddle 3", "what": "Between the two ends of its descents, Si2–F7 forms.", "unstable_mode_per_cm": "146i", "that_mode_mostly_changes": ["Si2–F7"], "free_energy_at_25_C_kJ_per_mol": {"ωB97M-V": 40.6, "PBE0-D3(BJ)": 49.8, "r²SCAN-D4": 36.7, "LC-ωPBE-D3(BJ)": 46.9, "CCSD(T)": 52.4, "ωB97M-V in C-PCM": 41.2}, "energy_without_thermal_terms_by_ωB97M-V_kJ_per_mol": -42.4, "centre": "Si2", "centre's_charge": 1.93, "centre's_neighbours": [{"atoms": "Si2–N5", "group": "NH₂(Si), which leaves", "length_ang": 1.979, "bond_order": 0.42, "charge": -0.95, "hydrogen_bonds_accepted": 0}, {"atoms": "Si2–O1", "group": "OH", "length_ang": 1.688, "bond_order": 0.66, "charge": -0.93, "hydrogen_bonds_accepted": 0, "angle_from_the_leaving_atom": 88}, {"atoms": "Si2–F3", "group": "F", "length_ang": 1.695, "bond_order": 0.53, "charge": -0.63, "hydrogen_bonds_accepted": 0, "angle_from_the_leaving_atom": 173}, {"atoms": "Si2–F4", "group": "F", "length_ang": 1.647, "bond_order": 0.56, "charge": -0.62, "hydrogen_bonds_accepted": 0, "angle_from_the_leaving_atom": 91}, {"atoms": "Si2–F7", "group": "F", "length_ang": 2.488, "bond_order": 0.13, "charge": -0.69, "hydrogen_bonds_accepted": 2, "angle_from_the_leaving_atom": 88}, {"atoms": "Si2–O9", "group": "OH", "length_ang": 1.684, "bond_order": 0.7, "charge": -0.92, "hydrogen_bonds_accepted": 0, "angle_from_the_leaving_atom": 84}]}, {"point": "intermediate 3", "what": "an adduct", "molecules": "Si₂H₇NO₂F₃⁻ + 2 H₂O", "free_energy_at_25_C_kJ_per_mol": {"ωB97M-V": -11.8, "PBE0-D3(BJ)": -0.7, "r²SCAN-D4": -13.6, "LC-ωPBE-D3(BJ)": -5.3, "CCSD(T)": -3.6, "ωB97M-V in C-PCM": -12.1}, "energy_without_thermal_terms_by_ωB97M-V_kJ_per_mol": -103.4, "centre": "Si2", "centre's_charge": 1.92, "centre's_neighbours": [{"atoms": "Si2–N5", "group": "NH₂(Si), which leaves", "length_ang": 2.032, "bond_order": 0.37, "charge": -0.93, "hydrogen_bonds_accepted": 0}, {"atoms": "Si2–O1", "group": "OH", "length_ang": 1.742, "bond_order": 0.57, "charge": -0.91, "hydrogen_bonds_accepted": 1, "angle_from_the_leaving_atom": 89}, {"atoms": "Si2–F3", "group": "F", "length_ang": 1.725, "bond_order": 0.48, "charge": -0.64, "hydrogen_bonds_accepted": 0, "angle_from_the_leaving_atom": 86}, {"atoms": "Si2–F4", "group": "F", "length_ang": 1.72, "bond_order": 0.49, "charge": -0.66, "hydrogen_bonds_accepted": 0, "angle_from_the_leaving_atom": 86}, {"atoms": "Si2–F7", "group": "F", "length_ang": 1.701, "bond_order": 0.52, "charge": -0.65, "hydrogen_bonds_accepted": 0, "angle_from_the_leaving_atom": 175}, {"atoms": "Si2–O9", "group": "OH", "length_ang": 1.747, "bond_order": 0.57, "charge": -0.91, "hydrogen_bonds_accepted": 1, "angle_from_the_leaving_atom": 89}]}, {"point": "saddle 4", "what": "Between the two ends of its descents, Si2–N5 breaks.", "unstable_mode_per_cm": "93i", "that_mode_mostly_changes": ["Si2–N5"], "free_energy_at_25_C_kJ_per_mol": {"ωB97M-V": -0.3, "PBE0-D3(BJ)": 11.7, "r²SCAN-D4": -2.1, "LC-ωPBE-D3(BJ)": 10.9, "CCSD(T)": 6.5, "ωB97M-V in C-PCM": 0.3}, "energy_without_thermal_terms_by_ωB97M-V_kJ_per_mol": -83.8, "centre": "Si2", "centre's_charge": 1.97, "centre's_neighbours": [{"atoms": "Si2–N5", "group": "NH₂(Si), which leaves", "length_ang": 2.771, "bond_order": 0.1, "charge": -1.0, "hydrogen_bonds_accepted": 0}, {"atoms": "Si2–O1", "group": "OH", "length_ang": 1.694, "bond_order": 0.68, "charge": -0.93, "hydrogen_bonds_accepted": 0, "angle_from_the_leaving_atom": 78}, {"atoms": "Si2–F3", "group": "F", "length_ang": 1.693, "bond_order": 0.51, "charge": -0.64, "hydrogen_bonds_accepted": 0, "angle_from_the_leaving_atom": 86}, {"atoms": "Si2–F4", "group": "F", "length_ang": 1.712, "bond_order": 0.49, "charge": -0.62, "hydrogen_bonds_accepted": 1, "angle_from_the_leaving_atom": 84}, {"atoms": "Si2–F7", "group": "F", "length_ang": 1.655, "bond_order": 0.56, "charge": -0.62, "hydrogen_bonds_accepted": 0, "angle_from_the_leaving_atom": 178}, {"atoms": "Si2–O9", "group": "OH", "length_ang": 1.709, "bond_order": 0.64, "charge": -0.88, "hydrogen_bonds_accepted": 1, "angle_from_the_leaving_atom": 78}]}, {"point": "the products' complex", "molecules": "SiH₂O₂F₃⁻ + SiH₅N + 2 H₂O", "free_energy_at_25_C_kJ_per_mol": {"ωB97M-V": -33.3, "PBE0-D3(BJ)": -28.1, "r²SCAN-D4": -38.3, "LC-ωPBE-D3(BJ)": -25.2, "CCSD(T)": -31.4, "ωB97M-V in C-PCM": -36.5}, "energy_without_thermal_terms_by_ωB97M-V_kJ_per_mol": -113.8, "centre": "Si2", "centre's_charge": 1.99, "centre's_neighbours": [{"atoms": "Si2–N5", "group": "NH₂(Si), which leaves", "length_ang": 3.887, "bond_order": 0, "charge": -1.0, "hydrogen_bonds_accepted": 1}, {"atoms": "Si2–O1", "group": "OH", "length_ang": 1.662, "bond_order": 0.71, "charge": -0.92, "hydrogen_bonds_accepted": 1}, {"atoms": "Si2–F3", "group": "F", "length_ang": 1.704, "bond_order": 0.5, "charge": -0.66, "hydrogen_bonds_accepted": 0}, {"atoms": "Si2–F4", "group": "F", "length_ang": 1.648, "bond_order": 0.58, "charge": -0.61, "hydrogen_bonds_accepted": 0}, {"atoms": "Si2–F7", "group": "F", "length_ang": 1.713, "bond_order": 0.49, "charge": -0.66, "hydrogen_bonds_accepted": 0}, {"atoms": "Si2–O9", "group": "OH", "length_ang": 1.685, "bond_order": 0.67, "charge": -0.9, "hydrogen_bonds_accepted": 1}]}], "barrier": {"at_25_C_kJ_per_mol": {"ωB97M-V": 59.3, "PBE0-D3(BJ)": 59.7, "r²SCAN-D4": 54.7, "LC-ωPBE-D3(BJ)": 55.8, "CCSD(T)": 68.2, "ωB97M-V in C-PCM": 61.0}, "range_over_the_methods_kJ_per_mol": 13.5, "that_range_as_percent_of_ωB97M-V's_barrier": 23, "by_ωB97M-V_it_runs": "from intermediate 4, a side well that is reached more easily than that top, to saddle 1", "its_parts_by_ωB97M-V_kJ_per_mol": {"energy_in_a_vacuum": 86.5, "the_continuum": -25.0, "zero_point_energy": -8.3, "thermal_enthalpy": -6.0, "minus_T_times_entropy": 12.0}, "the_same_rise_by_the_structures'_B3LYP-D4_kJ_per_mol": 46.6}, "rates": [{"celsius": 25, "barrier_by_ωB97M-V_kJ_per_mol": 59.3, "log10_of_the_rate_per_second_with_1_mol_per_L_of_etchant": {"ωB97M-V": 2.4, "PBE0-D3(BJ)": 2.3, "r²SCAN-D4": 3.2, "LC-ωPBE-D3(BJ)": 3.0, "CCSD(T)": 0.9, "ωB97M-V in C-PCM": 2.1}, "log10_of_the_dilute_rate_constant_from_the_separate_reactants_by_ωB97M-V_L_per_mol_s": 5.3}, {"celsius": 80, "barrier_by_ωB97M-V_kJ_per_mol": 61.2, "log10_of_the_rate_per_second_with_1_mol_per_L_of_etchant": {"ωB97M-V": 3.8, "PBE0-D3(BJ)": 3.7, "r²SCAN-D4": 4.6, "LC-ωPBE-D3(BJ)": 4.1, "CCSD(T)": 2.5, "ωB97M-V in C-PCM": 3.6}}], "another_path": {"mechanism": "associative: the centre takes a new group, and the bond breaks afterwards", "points": ["the reactants' complex", {"point": "saddle 5", "what": "Between the two ends of its descents, Si2–F7 forms.", "unstable_mode_per_cm": "44i", "that_mode_mostly_changes": ["Si2–F7"], "free_energy_at_25_C_kJ_per_mol": {"ωB97M-V": 28.3, "PBE0-D3(BJ)": 30.9, "r²SCAN-D4": 21.6, "LC-ωPBE-D3(BJ)": 34.0, "CCSD(T)": 32.2, "ωB97M-V in C-PCM": 28.4}, "energy_without_thermal_terms_by_ωB97M-V_kJ_per_mol": -39.2, "centre": "Si2", "centre's_charge": 2.0, "centre's_neighbours": [{"atoms": "Si2–N5", "group": "NH(Si), which leaves", "length_ang": 1.685, "bond_order": 0.81, "charge": -1.22, "hydrogen_bonds_accepted": 0}, {"atoms": "Si2–O1", "group": "OH", "length_ang": 1.612, "bond_order": 0.82, "charge": -0.93, "hydrogen_bonds_accepted": 0, "angle_from_the_leaving_atom": 120}, {"atoms": "Si2–F3", "group": "F", "length_ang": 1.614, "bond_order": 0.61, "charge": -0.59, "hydrogen_bonds_accepted": 0, "angle_from_the_leaving_atom": 108}, {"atoms": "Si2–F4", "group": "F", "length_ang": 1.606, "bond_order": 0.62, "charge": -0.58, "hydrogen_bonds_accepted": 0, "angle_from_the_leaving_atom": 110}, {"atoms": "Si2–F7", "group": "F", "length_ang": 3.041, "bond_order": 0.03, "charge": -0.66, "hydrogen_bonds_accepted": 3, "angle_from_the_leaving_atom": 75}]}, {"point": "intermediate 4", "what": "an adduct", "molecules": "Si₂H₅NOF₃⁻ + 3 H₂O", "free_energy_at_25_C_kJ_per_mol": {"ωB97M-V": -16.3, "PBE0-D3(BJ)": -10.0, "r²SCAN-D4": -18.0, "LC-ωPBE-D3(BJ)": -8.9, "CCSD(T)": -13.1, "ωB97M-V in C-PCM": -18.6}, "energy_without_thermal_terms_by_ωB97M-V_kJ_per_mol": -95.5, "centre": "Si2", "centre's_charge": 1.95, "centre's_neighbours": [{"atoms": "Si2–N5", "group": "NH(Si), which leaves", "length_ang": 1.722, "bond_order": 0.76, "charge": -1.2, "hydrogen_bonds_accepted": 0}, {"atoms": "Si2–O1", "group": "OH", "length_ang": 1.685, "bond_order": 0.67, "charge": -0.89, "hydrogen_bonds_accepted": 1, "angle_from_the_leaving_atom": 124}, {"atoms": "Si2–F3", "group": "F", "length_ang": 1.646, "bond_order": 0.59, "charge": -0.61, "hydrogen_bonds_accepted": 0, "angle_from_the_leaving_atom": 121}, {"atoms": "Si2–F4", "group": "F", "length_ang": 1.71, "bond_order": 0.48, "charge": -0.64, "hydrogen_bonds_accepted": 0, "angle_from_the_leaving_atom": 91}, {"atoms": "Si2–F7", "group": "F", "length_ang": 1.739, "bond_order": 0.47, "charge": -0.64, "hydrogen_bonds_accepted": 1, "angle_from_the_leaving_atom": 91}]}, {"point": "saddle 6", "what": "Between the two ends of its descents, H12 moves from O9 to N5.", "unstable_mode_per_cm": "867i", "that_mode_mostly_changes": ["O9–H12", "N5–H12"], "free_energy_at_25_C_kJ_per_mol": {"ωB97M-V": 51.4, "PBE0-D3(BJ)": 46.0, "r²SCAN-D4": 33.4, "LC-ωPBE-D3(BJ)": 54.0, "CCSD(T)": 55.4, "ωB97M-V in C-PCM": 47.7}, "energy_without_thermal_terms_by_ωB97M-V_kJ_per_mol": -21.6, "centre": "Si2", "centre's_charge": 1.98, "centre's_neighbours": [{"atoms": "Si2–N5", "group": "NH₂(Si), which leaves", "length_ang": 1.898, "bond_order": 0.51, "charge": -1.04, "hydrogen_bonds_accepted": 0}, {"atoms": "Si2–O1", "group": "OH", "length_ang": 1.642, "bond_order": 0.77, "charge": -0.94, "hydrogen_bonds_accepted": 0, "angle_from_the_leaving_atom": 95}, {"atoms": "Si2–F3", "group": "F", "length_ang": 1.689, "bond_order": 0.53, "charge": -0.64, "hydrogen_bonds_accepted": 0, "angle_from_the_leaving_atom": 173}, {"atoms": "Si2–F4", "group": "F", "length_ang": 1.66, "bond_order": 0.55, "charge": -0.59, "hydrogen_bonds_accepted": 1, "angle_from_the_leaving_atom": 86}, {"atoms": "Si2–F7", "group": "F", "length_ang": 1.646, "bond_order": 0.58, "charge": -0.61, "hydrogen_bonds_accepted": 0, "angle_from_the_leaving_atom": 89}], "other_changing_bonds": [{"atoms": "N5–H12", "length_ang": 1.227, "bond_order": 0.5}, {"atoms": "O9–H12", "length_ang": 1.305, "bond_order": 0.35}]}, {"point": "intermediate 5", "what": "an adduct", "molecules": "Si₂H₆NOF₃ + OH⁻ + 2 H₂O", "free_energy_at_25_C_kJ_per_mol": {"ωB97M-V": 44.2, "PBE0-D3(BJ)": 40.7, "r²SCAN-D4": 29.7, "LC-ωPBE-D3(BJ)": 46.4, "CCSD(T)": 49.0, "ωB97M-V in C-PCM": 40.6}, "energy_without_thermal_terms_by_ωB97M-V_kJ_per_mol": -27.9, "centre": "Si2", "centre's_charge": 1.99, "centre's_neighbours": [{"atoms": "Si2–N5", "group": "NH₂(Si), which leaves", "length_ang": 2.0, "bond_order": 0.41, "charge": -0.95, "hydrogen_bonds_accepted": 0}, {"atoms": "Si2–O1", "group": "OH", "length_ang": 1.611, "bond_order": 0.84, "charge": -0.99, "hydrogen_bonds_accepted": 0, "angle_from_the_leaving_atom": 94}, {"atoms": "Si2–F3", "group": "F", "length_ang": 1.679, "bond_order": 0.54, "charge": -0.64, "hydrogen_bonds_accepted": 0, "angle_from_the_leaving_atom": 171}, {"atoms": "Si2–F4", "group": "F", "length_ang": 1.641, "bond_order": 0.58, "charge": -0.61, "hydrogen_bonds_accepted": 0, "angle_from_the_leaving_atom": 85}, {"atoms": "Si2–F7", "group": "F", "length_ang": 1.645, "bond_order": 0.57, "charge": -0.6, "hydrogen_bonds_accepted": 0, "angle_from_the_leaving_atom": 85}]}, {"point": "saddle 7", "what": "Between the two ends of its descents, H11 moves from O1 to O8.", "unstable_mode_per_cm": "661i", "that_mode_mostly_changes": ["O8–H11", "O1–H11"], "free_energy_at_25_C_kJ_per_mol": {"ωB97M-V": 41.3, "PBE0-D3(BJ)": 38.4, "r²SCAN-D4": 25.9, "LC-ωPBE-D3(BJ)": 45.5, "CCSD(T)": 47.3, "ωB97M-V in C-PCM": 36.3}, "energy_without_thermal_terms_by_ωB97M-V_kJ_per_mol": -28.6, "note": "By ωB97M-V, with the thermal terms, it lies under a neighbouring minimum, and so is no barrier from that side.", "centre": "Si2", "centre's_charge": 1.97, "centre's_neighbours": [{"atoms": "Si2–N5", "group": "NH₂(Si), which leaves", "length_ang": 2.008, "bond_order": 0.4, "charge": -0.96, "hydrogen_bonds_accepted": 0}, {"atoms": "Si2–O1", "group": "OH", "length_ang": 1.601, "bond_order": 0.89, "charge": -1.03, "hydrogen_bonds_accepted": 0, "angle_from_the_leaving_atom": 94}, {"atoms": "Si2–F3", "group": "F", "length_ang": 1.688, "bond_order": 0.53, "charge": -0.64, "hydrogen_bonds_accepted": 0, "angle_from_the_leaving_atom": 170}, {"atoms": "Si2–F4", "group": "F", "length_ang": 1.651, "bond_order": 0.56, "charge": -0.61, "hydrogen_bonds_accepted": 0, "angle_from_the_leaving_atom": 84}, {"atoms": "Si2–F7", "group": "F", "length_ang": 1.646, "bond_order": 0.57, "charge": -0.61, "hydrogen_bonds_accepted": 0, "angle_from_the_leaving_atom": 85}], "other_changing_bonds": [{"atoms": "O1–H11", "length_ang": 1.167, "bond_order": 0.46}, {"atoms": "O8–H11", "length_ang": 1.255, "bond_order": 0.39}]}, {"point": "intermediate 6", "what": "an adduct", "molecules": "Si₂H₅NOF₃⁻ + 3 H₂O", "free_energy_at_25_C_kJ_per_mol": {"ωB97M-V": 19.8, "PBE0-D3(BJ)": 23.4, "r²SCAN-D4": 13.0, "LC-ωPBE-D3(BJ)": 24.9, "CCSD(T)": 23.0, "ωB97M-V in C-PCM": 21.7}, "energy_without_thermal_terms_by_ωB97M-V_kJ_per_mol": -51.7, "centre": "Si2", "centre's_charge": 1.96, "centre's_neighbours": [{"atoms": "Si2–N5", "group": "NH₂(Si), which leaves", "length_ang": 2.087, "bond_order": 0.35, "charge": -0.95, "hydrogen_bonds_accepted": 0}, {"atoms": "Si2–O1", "group": "O", "length_ang": 1.587, "bond_order": 0.92, "charge": -1.06, "hydrogen_bonds_accepted": 3, "angle_from_the_leaving_atom": 91}, {"atoms": "Si2–F3", "group": "F", "length_ang": 1.685, "bond_order": 0.54, "charge": -0.64, "hydrogen_bonds_accepted": 0, "angle_from_the_leaving_atom": 169}, {"atoms": "Si2–F4", "group": "F", "length_ang": 1.646, "bond_order": 0.57, "charge": -0.6, "hydrogen_bonds_accepted": 0, "angle_from_the_leaving_atom": 83}, {"atoms": "Si2–F7", "group": "F", "length_ang": 1.641, "bond_order": 0.58, "charge": -0.6, "hydrogen_bonds_accepted": 0, "angle_from_the_leaving_atom": 83}]}, {"point": "saddle 8", "what": "Between the two ends of its descents, Si2–N5 breaks.", "unstable_mode_per_cm": "173i", "that_mode_mostly_changes": ["Si2–N5"], "free_energy_at_25_C_kJ_per_mol": {"ωB97M-V": 18.9, "PBE0-D3(BJ)": 23.8, "r²SCAN-D4": 12.8, "LC-ωPBE-D3(BJ)": 27.3, "CCSD(T)": 21.8, "ωB97M-V in C-PCM": 19.1}, "energy_without_thermal_terms_by_ωB97M-V_kJ_per_mol": -49.9, "note": "By ωB97M-V, with the thermal terms, it lies under a neighbouring minimum, and so is no barrier from that side.", "centre": "Si2", "centre's_charge": 1.98, "centre's_neighbours": [{"atoms": "Si2–N5", "group": "NH₂(Si), which leaves", "length_ang": 2.317, "bond_order": 0.25, "charge": -0.97, "hydrogen_bonds_accepted": 0}, {"atoms": "Si2–O1", "group": "O", "length_ang": 1.576, "bond_order": 0.96, "charge": -1.05, "hydrogen_bonds_accepted": 3, "angle_from_the_leaving_atom": 88}, {"atoms": "Si2–F3", "group": "F", "length_ang": 1.663, "bond_order": 0.56, "charge": -0.62, "hydrogen_bonds_accepted": 0, "angle_from_the_leaving_atom": 169}, {"atoms": "Si2–F4", "group": "F", "length_ang": 1.629, "bond_order": 0.59, "charge": -0.59, "hydrogen_bonds_accepted": 0, "angle_from_the_leaving_atom": 81}, {"atoms": "Si2–F7", "group": "F", "length_ang": 1.627, "bond_order": 0.6, "charge": -0.6, "hydrogen_bonds_accepted": 0, "angle_from_the_leaving_atom": 80}]}, "the products' complex"], "barrier_at_25_C_kJ_per_mol": {"ωB97M-V": 67.8, "PBE0-D3(BJ)": 56.0, "r²SCAN-D4": 51.4, "LC-ωPBE-D3(BJ)": 63.0, "CCSD(T)": 68.5, "ωB97M-V in C-PCM": 66.4}}, "net_reaction": {"about": "That bond's reaction with the neutral reagent, between separate molecules in the continuum with no explicit water, each at 1 mol/L but for water, which is pure. Against eight measured equilibria, ωB97M-V's net reactions are 28 kJ/mol (109%) too favourable for the four in which HF replaces a borate's OH, and 6 (47%) off on average for the rest. Against the NBS tables (Wagman et al., J. Phys. Chem. Ref. Data 11, Suppl. 2, 1982), ωB97M-V in SMD hydrates a lone HF 14 kJ/mol (43%) too weakly, and a water 4 kJ/mol (16%) too strongly, which by itself makes the side with HF too high.", "smiles": "F + O[Si](F)(F)N[SiH3] >> N[SiH3] + O[Si](F)(F)F", "free_energy_at_25_C_kJ_per_mol": {"ωB97M-V": -52.2, "PBE0-D3(BJ)": -49.2, "r²SCAN-D4": -58.7, "LC-ωPBE-D3(BJ)": -46.4, "CCSD(T)": -54.6, "ωB97M-V in C-PCM": -54.2}, "energy_without_thermal_terms_by_ωB97M-V_kJ_per_mol": -46.9}, "other_saddles_or_held_points": {"about": "These are the structures' own B3LYP-D4 energies, with no thermal terms, above the reactants' complex. None is on the paths above.", "list": [{"between": ["intermediate 6", "intermediate 4"], "is_a_saddle": true, "energy_kJ_per_mol": 55.6, "changing_bonds_ang": ["N–H 1.23", "O–H 1.30"]}]}, "starts_in_the_search": 9047, "series": ["Si–NHSiH₃, with OH or F on the centre, in which what changes is the number of F groups on the centre", "Si(OH)F₂–NHSiH₃ with each etchant"], "structures_ang": {"the separate cluster": ["O -0.870 -0.679 1.599", "Si -1.295 -0.298 0.088", "F -2.300 0.957 0.136", "F -2.203 -1.433 -0.591", "N 0.084 -0.042 -0.831", "Si 1.683 0.453 -0.330", "H -1.481 -0.571 2.345", "H -0.021 -0.196 -1.838", "H 2.556 -0.709 -0.029", "H 2.287 1.232 -1.436", "H 1.558 1.286 0.887"], "the reactants' complex": ["O 2.112 1.081 1.285", "Si 2.118 0.673 -0.260", "F 2.843 -0.751 -0.500", "F 3.155 1.664 -0.999", "N 0.608 0.649 -1.003", "Si 0.103 -0.062 -2.503", "F 0.135 0.598 2.651", "O -0.460 -1.799 1.791", "O -1.609 1.546 0.854", "O -2.654 -1.043 0.320", "H 1.292 0.877 1.886", "H -0.148 1.071 -0.442", "H -0.833 -1.195 -2.282", "H -0.589 0.936 -3.356", "H 1.314 -0.556 -3.200", "H 0.282 -2.078 1.234", "H -0.198 -0.905 2.144", "H -2.088 0.723 0.615", "H -1.003 1.256 1.579", "H -2.517 -1.284 -0.608", "H -1.862 -1.400 0.795"], "saddle 1": ["O -1.843 -0.676 1.078", "Si -1.650 0.049 -0.402", "F -2.754 -1.036 -1.118", "F -2.708 1.280 -0.732", "N -0.377 -0.432 -1.484", "Si 0.976 0.518 -2.012", "F 0.301 -1.008 2.713", "O 1.073 -2.341 0.470", "O -0.518 1.363 0.226", "O 1.200 1.051 1.901", "H -1.104 -0.652 1.724", "H -0.634 -1.185 -2.122", "H 0.610 1.878 -2.486", "H 2.025 0.663 -0.973", "H 1.578 -0.213 -3.159", "H 0.619 -1.786 -0.195", "H -0.948 2.218 0.374", "H 2.046 0.887 1.453", "H 0.874 0.120 2.330", "H 0.825 -1.925 1.327", "H 0.408 1.227 1.088"], "intermediate 1": ["O 1.267 0.586 -1.439", "Si 1.573 0.101 0.155", "F 1.804 -1.501 -0.427", "F 1.320 1.724 0.705", "N 0.262 -0.434 1.191", "Si -0.419 0.501 2.487", "F -3.503 1.002 -0.626", "O -0.437 -0.930 -2.908", "O 3.154 0.190 0.712", "O -1.936 -0.853 -0.636", "H 1.055 1.527 -1.516", "H 0.239 -1.443 1.341", "H -1.247 1.623 1.982", "H 0.580 1.052 3.438", "H -1.309 -0.413 3.254", "H -0.780 -0.398 -3.642", "H 3.659 -0.619 0.547", "H -1.490 -0.920 -1.520", "H -1.196 -0.676 -0.001", "H 0.241 -0.357 -2.466", "H -2.837 0.239 -0.633"], "saddle 2": ["O 1.839 -1.561 -1.756", "Si 1.006 -0.517 -0.746", "F -0.143 -0.262 -1.990", "F 2.111 -0.847 0.551", "N -0.317 -1.163 0.308", "Si 0.050 -2.332 1.590", "F -2.258 2.294 -0.309", "O -1.445 0.824 1.376", "O 1.377 1.096 -0.631", "O -0.292 2.914 -1.893", "H 2.618 -1.955 -1.339", "H -1.100 -1.485 -0.269", "H 0.976 -3.393 1.137", "H 0.592 -1.628 2.771", "H -1.245 -2.959 1.958", "H -0.881 -0.105 0.878", "H 0.820 1.706 -1.168", "H -1.073 2.731 -1.299", "H -0.021 3.820 -1.685", "H -0.800 1.314 1.912", "H -1.814 1.509 0.603"], "intermediate 2": ["O -1.574 1.209 0.579", "Si -1.695 -0.309 -0.025", "F -1.832 -0.448 -1.661", "F -3.383 -0.315 0.126", "N 0.254 -0.478 -0.312", "Si 0.879 -2.078 -0.835", "F 0.589 2.588 0.779", "O 1.693 0.617 2.042", "O -1.534 -1.691 0.897", "O 1.197 2.000 -1.675", "H -0.710 1.709 0.646", "H 0.550 0.262 -0.974", "H 1.229 -2.848 0.374", "H -0.142 -2.773 -1.642", "H 2.090 -1.840 -1.654", "H 1.307 1.446 1.641", "H 1.215 0.493 2.874", "H 0.732 -0.226 0.575", "H -2.368 -2.039 1.245", "H 0.982 2.323 -0.756", "H 0.521 2.396 -2.245"], "saddle 3": ["O -1.378 -0.753 0.844", "Si 0.052 0.057 1.230", "F 0.580 -1.168 2.276", "F -0.495 1.055 2.421", "N -0.412 1.398 -0.149", "Si -2.162 1.629 -0.491", "F 0.577 -1.532 -0.610", "O 2.441 -2.859 0.627", "O 1.635 0.544 0.930", "O 0.846 0.146 -2.521", "H -1.165 -1.442 0.192", "H 0.058 1.106 -1.028", "H -2.282 2.930 -1.195", "H -2.922 1.690 0.770", "H -2.615 0.549 -1.387", "H 1.746 -2.366 0.110", "H 2.232 -2.623 1.544", "H 0.040 2.285 0.101", "H 2.292 -0.011 1.374", "H 0.765 -0.593 -1.849", "H 0.170 -0.043 -3.188"], "intermediate 3": ["O -0.657 -0.747 -1.363", "Si -0.514 -1.422 0.237", "F 0.798 -2.417 -0.274", "F -0.260 -1.976 1.845", "N 0.900 -0.027 0.664", "Si 2.537 -0.264 -0.025", "F -1.608 -2.694 -0.047", "O -0.353 1.926 -1.863", "O -1.737 -0.303 0.791", "O -1.716 2.376 0.573", "H -0.148 -1.253 -2.010", "H 0.953 0.035 1.687", "H 2.430 -0.483 -1.479", "H 3.195 -1.380 0.679", "H 3.306 0.982 0.218", "H 0.523 0.878 0.365", "H -0.823 2.265 -1.071", "H -2.635 2.662 0.463", "H -1.988 -0.488 1.706", "H -1.762 1.384 0.662", "H -0.444 0.947 -1.757"], "saddle 4": ["O -1.333 -0.325 -2.339", "Si -0.700 -1.309 -1.115", "F -2.231 -1.310 -0.391", "F 0.883 -1.042 -1.708", "N -0.393 1.224 -0.035", "Si -1.554 1.518 1.217", "F -0.831 -2.826 -1.765", "O 2.969 0.546 -0.748", "O 0.011 -1.648 0.402", "O 2.068 -0.456 1.709", "H -0.653 -0.005 -2.947", "H 2.780 0.299 0.184", "H -1.495 0.405 2.195", "H -1.343 2.783 1.979", "H -2.896 1.589 0.593", "H 2.276 0.058 -1.231", "H 1.304 -0.883 1.240", "H 0.587 1.156 0.243", "H -0.659 -1.786 1.087", "H -0.458 1.812 -0.866", "H 1.666 0.200 2.298"], "the products' complex": ["O 1.278 -0.444 0.856", "Si 1.168 -1.857 -0.013", "F -0.519 -1.960 0.202", "F 1.332 -3.292 0.782", "N -1.005 0.552 2.128", "Si -1.913 1.630 1.103", "F 2.863 -1.839 -0.260", "O 1.501 1.749 -0.937", "O 0.913 -1.875 -1.679", "O -0.351 0.404 -2.632", "H 0.434 -0.121 1.277", "H -0.652 0.963 2.995", "H -1.083 2.834 0.869", "H -2.183 0.931 -0.176", "H -3.219 2.064 1.673", "H 1.529 1.043 -0.257", "H 0.845 1.406 -1.581", "H -1.470 -0.328 2.364", "H 1.739 -1.871 -2.185", "H -1.220 0.470 -2.208", "H 0.013 -0.459 -2.322"], "saddle 5": ["O 1.159 -2.060 0.972", "Si -0.440 -2.022 0.777", "F -0.906 -3.499 1.230", "F -1.133 -1.078 1.877", "N -1.089 -1.718 -0.748", "Si -1.734 -0.297 -1.522", "F 0.284 0.867 0.164", "O -0.275 3.255 -0.710", "O 2.444 -0.271 -0.497", "O 0.768 1.339 2.691", "H 1.732 -1.432 0.442", "H -1.115 -2.548 -1.346", "H -0.754 0.454 -2.339", "H -2.770 -0.801 -2.465", "H -2.393 0.589 -0.542", "H -0.466 3.162 -1.655", "H -0.071 2.329 -0.403", "H 3.190 0.152 -0.045", "H 1.644 0.304 -0.298", "H 0.579 1.159 1.731", "H 1.345 2.116 2.687"], "intermediate 4": ["O 2.114 -0.108 0.174", "Si 1.280 1.174 -0.533", "F 2.227 2.378 -1.136", "F 1.262 1.956 0.987", "N -0.437 1.273 -0.625", "Si -1.518 1.860 0.586", "F 1.356 0.389 -2.084", "O -1.368 -2.118 0.210", "O -0.083 -2.008 -2.278", "O 0.522 -1.345 2.057", "H -1.643 -3.020 0.429", "H -0.873 0.881 -1.457", "H -2.899 1.658 0.071", "H -1.352 3.309 0.873", "H -1.407 1.138 1.880", "H -0.716 -1.870 0.911", "H 0.422 -1.173 -2.259", "H -0.527 -2.046 -1.400", "H 2.352 -0.810 -0.449", "H 1.148 -0.884 1.447", "H 0.139 -0.636 2.596"], "saddle 6": ["O 0.820 0.426 -2.007", "Si -0.578 1.038 -1.400", "F -0.432 2.414 -2.369", "F -0.637 2.041 -0.078", "N -0.883 -0.388 -0.185", "Si -2.183 -0.220 1.015", "F -1.995 0.677 -2.154", "O 2.046 -1.869 -1.144", "O 1.227 -0.886 1.123", "O 1.634 1.673 1.799", "H 1.198 -0.433 -1.698", "H 0.130 -0.632 0.464", "H -1.626 0.433 2.218", "H -3.310 0.581 0.487", "H -2.665 -1.577 1.364", "H 1.849 -1.590 -0.194", "H 3.000 -1.749 -1.260", "H 1.517 0.701 1.598", "H 1.006 -1.484 1.852", "H 0.916 2.091 1.299", "H -1.034 -1.246 -0.728"], "intermediate 5": ["O 0.660 0.993 -1.473", "Si -0.002 2.180 -0.607", "F 0.299 3.381 -1.741", "F 0.855 3.005 0.522", "N -0.503 0.973 0.908", "Si -1.847 -0.196 0.642", "F -1.613 2.500 -0.687", "O 1.253 -1.311 -0.748", "O 1.868 -0.583 1.660", "O -0.365 -3.387 -0.873", "H 0.886 0.003 -1.143", "H -0.754 1.583 1.696", "H -1.885 -0.566 -0.784", "H -1.601 -1.382 1.489", "H -3.095 0.482 1.050", "H 1.724 -0.924 0.711", "H 2.026 -1.548 -1.280", "H 0.239 -2.578 -0.837", "H 2.654 -0.020 1.612", "H -1.153 -3.086 -1.349", "H 0.355 0.480 1.230"], "saddle 7": ["O 1.118 0.910 -1.585", "Si -0.139 1.738 -1.039", "F 0.039 3.066 -2.065", "F -0.032 2.746 0.264", "N -0.623 0.350 0.330", "Si -1.899 0.732 1.528", "F -1.650 1.474 -1.636", "O 1.810 -1.315 -0.922", "O 1.960 -0.532 1.595", "O -0.649 -2.267 -1.162", "H 1.457 -0.162 -1.272", "H 0.245 0.120 0.847", "H -1.246 1.387 2.680", "H -2.903 1.622 0.913", "H -2.538 -0.535 1.953", "H 2.021 -0.924 0.674", "H 2.559 -1.592 -1.467", "H 0.324 -2.032 -1.107", "H 1.764 -1.281 2.177", "H -0.772 -2.985 -0.524", "H -0.847 -0.521 -0.182"], "intermediate 6": ["O 0.101 0.624 -0.750", "Si -1.045 1.130 0.224", "F -0.888 2.795 0.015", "F -0.805 1.293 1.844", "N -1.532 -0.832 0.743", "Si -0.374 -1.699 1.802", "F -2.618 1.195 -0.241", "O 0.512 -1.867 -1.513", "O 2.652 0.821 0.060", "O 0.756 2.022 -2.912", "H 0.372 -0.914 -1.232", "H -2.461 -0.821 1.179", "H -0.794 -1.432 3.194", "H 0.990 -1.195 1.561", "H -0.445 -3.150 1.520", "H 1.416 -2.074 -1.238", "H -1.656 -1.330 -0.145", "H 1.699 0.753 -0.221", "H 2.723 0.213 0.810", "H 0.896 2.936 -2.626", "H 0.500 1.531 -2.077"], "saddle 8": ["O 0.076 0.689 -0.746", "Si -1.051 1.245 0.204", "F -0.936 2.891 -0.005", "F -0.841 1.334 1.817", "N -1.546 -0.946 0.772", "Si -0.375 -1.737 1.833", "F -2.623 1.196 -0.212", "O 0.474 -1.809 -1.542", "O 2.642 0.799 0.067", "O 0.791 2.027 -2.944", "H 0.331 -0.865 -1.243", "H -2.485 -0.932 1.181", "H -0.776 -1.431 3.224", "H 0.981 -1.212 1.569", "H -0.372 -3.208 1.633", "H 1.381 -2.015 -1.276", "H -1.633 -1.409 -0.137", "H 1.689 0.762 -0.213", "H 2.706 0.148 0.781", "H 1.054 2.913 -2.657", "H 0.516 1.561 -2.105"]}, "run_times": ["search by a learned potential (OrbMol-v2) plus a model of solvation, 3 runs (10 to 21 atoms): 67 to 1,508 s each on 16 vCPUs (AMD EPYC, Intel Xeon).", "convergence of saddles, with the descents to their ends, by B3LYP-D4 in C-PCM water, in PySCF, 9 runs (21 atoms): 222 to 560 s each on 8 vCPUs (AMD EPYC, Intel Xeon).", "relaxation of the lowest candidates by B3LYP-D4 in C-PCM water, in PySCF, 10 runs (21 atoms): 27 to 380 s each on 8 vCPUs (AMD EPYC).", "vibrations by B3LYP-D4 in C-PCM water, in PySCF, 16 runs (21 atoms): 272 to 522 s each on 16 vCPUs (AMD EPYC, Intel Xeon).", "relaxation of the lowest candidates by B3LYP-D4 in C-PCM water, in PySCF, 5 runs (2 to 11 atoms): 12 to 151 s each on 4 vCPUs (AMD EPYC, Intel Xeon).", "vibrations by B3LYP-D4 in C-PCM water, in PySCF, 5 runs (2 to 11 atoms): 7 to 187 s each on 4 vCPUs (AMD EPYC, Intel Xeon).", "search by a learned potential (OrbMol-v2) plus a model of solvation, 3 runs (2 to 7 atoms): 11 to 93 s each on 4 vCPUs (AMD EPYC).", "def2-TZVPD single points in PySCF, in four functionals in SMD water, and in ωB97M-V also in C-PCM and a vacuum, 21 runs (2 to 21 atoms): 11 to 655 s each on 4 vCPUs (AMD EPYC, Intel Xeon)."]}